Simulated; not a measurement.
{"formula": "CoFeO(BO3)", "space_group": "Pnma", "property": "effective masses", "method": {"name": "r²SCAN+U without spin–orbit coupling or phonons, as the bare bands' conductivity masses, averaged over each edge's carriers at 300 K", "program": "The DFT code and BoltzTraP2 26.3.1"}, "notes": ["A carrier's mass is the harmonic mean over directions.", "The distance to the next band is the least at one k-point, among the states within 0.1 eV of the edge.", "A density-of-states mass is that of one band with both spins which would hold as many carriers.", "The moments are held in their order, which a real crystal may have lost at 300 K. Another order, even of nearly the same energy, can halve or double a heavy mass.", "These masses can depend strongly on the U, and with the same U two codes differed by a quarter in one of our tests. Real carriers in such a crystal may hop as small polarons, which are left out.", "Coordinates of k are in the reciprocal axes of the conventional cell.", "The remaining notes are on the crystal's structure and ground state.", "In our tests on oxides, the gap in r²SCAN with a U missed measured ones by 0.5 eV on average, and was about as often too wide as too narrow.", "r²SCAN+U can choose the wrong magnetic order, or give one to a crystal that really has none."], "caution": "Some of these results are doubtful; see the notes after them.", "values": {"electron_mass_mₑ": 5.2, "electron_masses_by_direction_mₑ": {"along b": 1.9, "along a": 30, "along c": 34}, "electron_density_of_states_mass_mₑ": 5.9, "effective_density_of_conduction_states_at_300_K_per_cm3": 3.6e+20, "conduction_bottom_at": "Γ", "distance_to_the_next_conduction_band_of_its_spin_eV": 0.0, "distance_to_the_conduction_bottom_of_the_other_spin_eV": 2.03, "hole_mass_mₑ": 5.3, "hole_masses_by_direction_mₑ": {"along b": 3.9, "along a": 4.0, "along c": 17}, "hole_density_of_states_mass_mₑ": 6.1, "effective_density_of_valence_states_at_300_K_per_cm3": 3.8e+20, "valence_top_at": "near k = (0, 0.43, 0)", "distance_to_the_next_valence_band_of_its_spin_eV": 0.0, "distance_to_the_valence_top_of_the_other_spin_eV": 0.07}, "structure": {"cell": {"a": 9.334, "b": 3.114, "c": 9.394}, "sites": [["Co", "4c", 0.1015, 0.25, 0.1855], ["Fe", "4c", 0.1174, 0.25, 0.5679], ["B", "4c", 0.1682, 0.25, 0.8708], ["O", "4c", 0.0077, 0.25, 0.3837], ["O", "4c", 0.0243, 0.25, 0.8703], ["O", "4c", 0.2426, 0.25, 1.0001], ["O", "4c", 0.2447, 0.25, 0.7436]], "relaxed_in": "r²SCAN+U (U = 2.3 eV on Co and 2.5 eV on Fe)", "starting_structure": "a calculated one from the Alexandria database"}, "ground_state": {"method": "r²SCAN+U", "program": "dft", "energy_above_hull_meV_per_atom": 25, "magnetic_order": "ferrimagnetic"}, "notes_on_the_results": {"notes": ["The remaining notes are on the crystal's structure and ground state.", "In rougher runs, whose k-points may differ, another magnetic order lies only 1.4 meV per Co or Fe atom above the one that is given, and has a gap in r²SCAN+U that is about 0.4 eV wider."], "on_the_method": {"known_error": "We have no test on magnets or on bands as narrow as its electrons' and holes', whose masses depend strongly on the functional and the U, and whose real carriers often hop as small polarons."}}, "run_times": {"this_property": ["r²SCAN+U single point with band energies, 6 runs (28 atoms, 144 k-points, spin-polarised): from 20 s (bands at 2 k-points) to 1.7 min (bands at 260 k-points) on 16 vCPUs, summing to 6.2 min.", "BoltzTraP2, band interpolation and Boltzmann transport (28 atoms, 17 bands, 477 irreducible k-points): 11 s on 4 vCPUs (Intel Xeon).", "Together these used 1.7 vCPU-hours."]}}